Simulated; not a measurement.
{"formula": "VMnPtGa", "space_group": "F-43m", "property": "Bader charges", "method": {"name": "r²SCAN, with Bader's analysis of the density", "program": "our DFT code", "known_error": "In our tests on over 100 crystals, our DFT code's and VASP's mean charges of an element differed by 0.01 e in the median, and by about 0.3 e at most, in perchlorates, where our DFT code's match a calculation with all the electrons."}, "notes": ["A Bader charge is not an oxidation state: in a salt it's usually smaller, and in an alloy it also counts how the atoms share the space.", "Our own script averages the atoms' charges, and gives any maximum of the density on a bond between two like atoms of a non-metal or metalloid to those atoms.", "Electrons between the atoms, as in an electride, count as an atom's unless the density has a maximum there.", "The values leave out spin–orbit coupling.", "The remaining notes are on the crystal's structure and ground state.", "r²SCAN can give a metal moments that are too large, or that the real one lacks, and can choose the wrong order."], "values": {"mean_charges_e": {"V": 0.85, "Mn": 0.54, "Pt": -1.6, "Ga": 0.21}, "mean_basin_volumes_Å3": {"V": 11.3, "Mn": 11.5, "Pt": 21.6, "Ga": 13.1}}, "structure": {"cell": {"a": 6.126}, "sites": [["V", "4a", 0, 0, 0], ["Mn", "4c", 0.25, 0.25, 0.25], ["Pt", "4b", 0.5, 0.5, 0.5], ["Ga", "4d", 0.75, 0.75, 0.75]], "relaxed_in": "r²SCAN", "starting_structure": "a calculated one from the Alexandria database"}, "ground_state": {"method": "r²SCAN", "program": "our DFT code", "energy_above_hull_meV_per_atom": 0, "magnetic_order": "ferrimagnetic"}, "run_times": {"this_property": ["Our DFT code, r²SCAN single point with Bader charges (4 atoms, 15×15×15 k-mesh, spin-polarised): 55 s on 4 vCPUs (Intel Xeon)."]}}